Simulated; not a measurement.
{"formula": "HfTi3O8", "space_group": "P-1", "property": "point defect", "of": {"defect": "Cr on Hf's site"}, "method": {"name": "HSE06 supercell at one k-point, with the atoms held where r²SCAN left them after a search in PBEsol, and corrected for its size", "program": "VASP 6.6.1, with our DFT code for the band gap and the permittivities, and pydefect 0.10.1 for the correction", "known_error": "Twelve levels of V to Ni in five semiconductors, none an oxide or halide, lay 0.2 eV too near the valence band on average and up to 0.75."}, "notes": ["Charges from +2 to −2 were calculated, in a supercell of 96 atoms whose images lie 10.3 Å apart. There, at one mean-value k-point, away from Γ, VASP relaxed 24 defect structures with PBEsol, and then, with r²SCAN, the best at each charge that the defect held. A relaxation stops, often at its first step in the second functional, once it is predicted to gain under 4 meV more in the first or 8 meV in the second, and that gain is counted. One that runs out of steps may have up to 50 meV left. The size correction (after Kumagai and Oba) uses a static permittivity of 20 to 37 by axis.", "VASP then ran HSE06 on four of the defect's structures and on the perfect cell, with the atoms held. Those are the states that were stable in r²SCAN or might become so, and the hybrid hasn't tested any other charge. The valence-band top is the perfect cell's highest level, moved by r²SCAN's step from its k-point to the true top, and the gap of 4.1 eV is HSE06's by our DFT code. These values leave out spin–orbit coupling, which hardly changes the ground state's gap.", "Where Cr has a partly filled d or f shell, its levels are less sure, since its structures and spins are r²SCAN's, and a hybrid too can misplace such a shell.", "Only the nearest neighbours are listed, so longer bonds may be left out.", "In such a compound of Ti, HSE06's gap may be too wide as well as too narrow, and the levels' depths err with it.", "The remaining notes are on the crystal's structure and ground state.", "The gap in r²SCAN is typically 20 to 30% too narrow, by our tests."], "caution": "Some of these results are doubtful; see the notes after them.", "values": {"host_band_gap_eV": 4.06, "stable_charges": [2, 1, 0, -1], "transition_levels": [{"charges": "+2/+1", "above_valence_band_eV": 0.49, "below_conduction_band_eV": 3.57}, {"charges": "+1/0", "above_valence_band_eV": 0.85, "below_conduction_band_eV": 3.21}, {"charges": "0/-1", "above_valence_band_eV": 1.59, "below_conduction_band_eV": 2.47}]}, "structure": {"cell": {"a": 4.891, "b": 5.16, "c": 9.853, "alpha": 91.16, "beta": 90.99, "gamma": 99.23}, "sites": [["Hf", "2i", 0.2148, 0.2923, 0.228], ["Ti", "2i", 0.2172, 0.2761, 0.7245], ["Ti", "2i", 0.2349, 0.7904, 0.5234], ["Ti", "2i", 0.2372, 0.7901, 0.0265], ["O", "2i", 0.0377, 0.0412, 0.3764], ["O", "2i", 0.0461, 0.0427, 0.8702], ["O", "2i", 0.0598, 0.5562, 0.3781], ["O", "2i", 0.0687, 0.5327, 0.881], ["O", "2i", 0.4231, 0.6312, 0.6524], ["O", "2i", 0.4411, 0.1368, 0.5934], ["O", "2i", 0.4409, 0.6567, 0.1605], ["O", "2i", 0.4441, 0.1448, 0.0863]], "relaxed_in": "r²SCAN", "starting_structure": "an ordered model of a disordered alloy, made by putting other elements into a structure from the Materials Project or the Crystallography Open Database and relaxing it with the learned potential PET-OMat"}, "ground_state": {"method": "r²SCAN", "program": "our DFT code", "energy_above_hull_meV_per_atom": 50, "magnetic_order": "none"}, "notes_on_the_results": {"notes": ["As the Fermi level rises through the gap, the defect's charge goes from +2 to +1, then 0, then −1. (+2/+1) lies 0.49 eV above the valence-band top and 3.57 eV below the conduction-band bottom. (+1/0) lies 0.85 eV above the valence-band top and 3.21 eV below the conduction-band bottom. (0/−1) lies 1.59 eV above the valence-band top and 2.47 eV below the conduction-band bottom.", "Counting from the valence-band top, the study from r²SCAN's energies, in the same gap, has (+2/+1) at 1.00 eV; (+1/0) at 1.28 eV; (0/−1) at 1.94 eV.", "At a charge of +2, it has 7 O at 1.67 to 2.38 Å, where Hf had 7 O at 2.02 to 2.21 Å. At a charge of +1, with one unpaired electron and 73% of the atoms' spin on one Cr, it has 7 O at 1.74 to 2.33 Å, where Hf had 7 O at 2.02 to 2.21 Å. At a charge of 0, with two unpaired electrons and 90% of the atoms' spin on one Cr, it has 7 O at 1.90 to 2.16 Å, where Hf had 7 O at 2.02 to 2.21 Å. At a charge of −1, with three unpaired electrons and 94% of the atoms' spin on one Cr, it has 6 O at 1.93 to 2.06 Å, where Hf had 7 O at 2.02 to 2.21 Å, and lies 0.3 Å off the site.", "At a charge of +2, HSE06 leaves a force of 1.2 eV/Å, net of any in the perfect cell, on an atom, so that state might gain up to some tenths of an eV by relaxing."]}, "run_times": {"this_property": ["Our DFT code, r²SCAN single point (24 atoms, 40 k-points): 13 s on 4 vCPUs (AMD EPYC).", "Our DFT code, HSE06 single point with band energies (24 atoms, 50 k-points, bands at 5 k-points): 3.5 min on 16 vCPUs (AMD EPYC).", "Our DFT code, r²SCAN single point with band energies (24 atoms, 96 k-points, bands at 4 k-points): 9 s on 16 vCPUs (AMD EPYC).", "Our DFT code, r²SCAN DFPT Γ-point phonons, permittivity and Born charges with their ground state (24 atoms, 64 k-points, 64-point k-mesh for the density and further k-points of its own for the field's response): 1.7 min on 16 vCPUs (AMD EPYC).", "pydefect, finite-size charge corrections, 24 runs: 2 to 3 s each on 4 vCPUs, summing to 54 s.", "Its runs, timed or not, include those on the perfect crystal, and the semilocal search for the defect's structures."]}}